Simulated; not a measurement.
{"formula": "Co2O(PO4)", "space_group": "I4_1/amd", "property": "surface energy and work function", "of": {"face": "(1 0 1)", "termination": "half a plane of Co, with O at 0.61 Å beneath it as cut"}, "method": {"name": "r²SCAN on a slab", "program": "dft", "known_error": "In our r²SCAN tests on four faces of Fe and Ni, work functions were 0.25 to 1.0 eV too low, and Fe's mean surface energy matched measurement; other magnets' are untested."}, "notes": ["The slab was started in the crystal's magnetic order, and no other was tried at the face.", "The surface stress is rough: in our test on one face of a metal, it went from 0.8 to 1.9 N/m with the mesh and the thickness.", "The moments are sizes, for each element's outermost atoms, however deep those lie. Each is within a sphere whose radius is about 0.4 of its atom's shortest bond, so a change in that bond at the face changes the value by that alone.", "The cut leaves half of one plane on each side, and a face that ends in a whole plane can have very different values.", "The cut breaks 25.6 Co–O (2.01 to 2.03 Å) bonds per nm², for the two new faces together.", "The slab's atoms weren't shaken in DFT, so any distortion that orders the orbitals at the face may have been missed. In our tests with a U on six faces whose ions have a choice of orbitals, shaking lowered two surface energies, by 12 and 23%.", "The slab is bare and stoichiometric. A learned potential (PET-OMat) chose its cut and starting positions, from which r²SCAN relaxed it. A reconstruction may have been missed, and no other thickness was tried.", "The remaining notes are on the crystal's structure and ground state.", "Without a U, r²SCAN can turn an insulating oxide or halide with moments into a metal.", "r²SCAN can give a metal moments that are too large, or that the real one lacks, and can choose the wrong order."], "caution": "Some of these results are doubtful; see the notes after them.", "values": {"surface_energy_J_per_m2": 1.13, "work_function_eV": null, "tensile_surface_stress_averaged_over_directions_N_per_m": -1.9, "outer_atoms_move_out_from_slab_middle_A": {"Co": {"least": -1.28, "greatest": -0.26}}, "moment_within_spheres_of_topmost_atoms_μB": {"Co": {"least": 2.1, "greatest": 2.59}}, "their_moment_within_spheres_in_the_crystal_μB": {"Co": 2.68}}, "structure": {"origin_choice": 2, "cell": {"a": 5.334, "c": 12.06}, "sites": [["Co", "8c", 0, 0, 0], ["P", "4b", 0, 0.25, 0.375], ["O", "4a", 0, 0.75, 0.125], ["O", "16h", 0, 0.0077, 0.3066]], "relaxed_in": "r²SCAN", "starting_structure": "a calculated one from the Materials Project", "slab": {"atoms": 96, "thickness_A": 14.6, "surface_cell": {"a": 5.33, "b": 13.19, "gamma": 90.0}}}, "ground_state": {"method": "r²SCAN", "program": "dft", "energy_above_hull_meV_per_atom": 27, "magnetic_order": "antiferromagnetic"}, "notes_on_the_results": {"notes": ["The crystal has next to no gap, but the slab has one of 0.43 eV, and its Fermi level is taken at the middle of that. So its levels are unreliable, and aren't given as values.", "By its gap, even the slab's middle seems to have lost the crystal's carriers. So the surface energy and stress may depend on the slab's thickness, and needn't be a thick crystal's.", "Relaxing moves O atoms by up to 1.5 Å, so the values are of a face that has rearranged, and may no longer end as it was cut.", "The crystal itself has a stress across the face that comes to 0.5 N/m, so the surface stress may be off by about as much.", "In r²SCAN+U (U = 2.3 eV on Co) the crystal is a metal. Here it's relaxed and cut without the U, which our slabs keep only for closed shells, or for magnets with a clear gap. The slab's d or f electrons may still have settled in other orbitals than the crystal's, which isn't checked directly.", "The remaining notes are on the crystal's structure and ground state.", "Learned potentials relaxed some other structures of this formula and put them higher, and DFT didn't calculate them, so one may still be lower."]}, "run_times": {"this_property": ["The learned potential PET-OMat, first guess at the structure, which DFT may not use (16 atoms): 20 s on 4 vCPUs (AMD EPYC).", "The learned potential PET-OMat, screening and relaxations of candidate slabs, 3 runs (at most 96 atoms): from 1.7 min (1 face) to 8.5 min (12 faces) on 16 vCPUs (AMD EPYC), summing to 15 min.", "r²SCAN relaxation in a fixed cell, 4 runs (spin-polarised, cell with vacuum): from 2.3 min (32 atoms, 49 k-points, 6 steps) to 22 min (96 atoms, 21 k-points, 16 steps) on 16 vCPUs (AMD EPYC), summing to 57 min.", "r²SCAN single point, 7 runs (spin-polarised): from 51 s (16 atoms, 11×11×11 k-mesh) to 12 min (64 atoms, 66 k-points, cell with vacuum) on 16 vCPUs (AMD EPYC), summing to 45 min.", "r²SCAN single point with band energies (96 atoms, 55 k-points, bands at 18 k-points, spin-polarised, cell with vacuum): 11 min on 16 vCPUs (AMD EPYC).", "Together these used 34 vCPU-hours.", "These runs were for 4 cuts of its faces together."]}}